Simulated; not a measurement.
{"formula": "Li2Pt(IO3)6", "space_group": "P3", "property": "point defect", "of": {"defect": "Li vacancy", "site": ["Li", "1b", "1/3", "2/3", 0.4549]}, "method": {"name": "HSE06 supercell at one k-point, with the atoms held where r²SCAN left them after a search in PBEsol, and corrected for its size", "program": "VASP 6.6.1, with our DFT code for the band gap and the permittivities, and pydefect 0.10.1 for the correction", "known_error": "This sort of defect wasn't checked systematically, but donors' levels deeper than 0.1 eV were 0.3 eV from measured ones on average, and anion vacancies' 0.5 eV; it binds localised holes less deeply than our study in r²SCAN, by up to 2 eV in the widest gaps."}, "notes": ["Charges from +1 to −1 were calculated, in a supercell of 81 atoms whose images lie 10.7 Å apart. There, at one mean-value k-point, away from Γ, VASP relaxed nine defect structures with PBEsol, and then, with r²SCAN, the best at each charge that the defect held. A relaxation stops, often at its first step in the second functional, once it is predicted to gain under 4 meV more in the first or 8 meV in the second, and that gain is counted. One that runs out of steps may have up to 50 meV left. The size correction (after Kumagai and Oba) uses a static permittivity of 7.0 to 9.1 by axis. Of two sites it is on the one that is lowest at a charge of −1, by 0.29 eV in PBEsol. Its other charges were started only there, and on another site its levels may differ.", "Only the nearest neighbours are listed, so longer bonds may be left out.", "In such a compound of Pt, HSE06's gap may be too wide as well as too narrow, and the levels' depths err with it.", "The remaining notes are on the crystal's structure and ground state.", "In our tests on compounds of Rh, Ir, Pd, Pt or Au with oxygen or a halogen, the gap in r²SCAN was typically 30 to 50% narrower than HSE06's, which may itself be too wide."], "caution": "Some of these results are doubtful; see the notes after them.", "values": {"host_band_gap_eV": 3.54, "stable_charges": null, "transition_levels": [{"charges": "+1/-1", "above_valence_band_eV": null, "below_conduction_band_eV": null}]}, "structure": {"cell": {"a": 9.285, "c": 5.289}, "sites": [["Li", "1a", 0, 0, 0], ["Li", "1b", "1/3", "2/3", 0.4549], ["Pt", "1c", "2/3", "1/3", 0.553], ["I", "3d", 0.0072, 0.3612, 0.9132], ["I", "3d", 0.3048, 0.3024, 0.4236], ["O", "3d", 0.057, 0.2149, 0.7768], ["O", "3d", 0.1135, 0.5337, 0.6994], ["O", "3d", 0.1717, 0.7229, 0.2343], ["O", "3d", 0.2189, 0.1233, 0.2195], ["O", "3d", 0.463, 0.2088, 0.7655], ["O", "3d", 0.5294, 0.3875, 0.3231]], "relaxed_in": "r²SCAN", "starting_structure": "a guess, made by putting other elements into another crystal's structure, and relaxing or resizing it with learned potentials"}, "ground_state": {"method": "r²SCAN", "program": "our DFT code", "energy_above_hull_meV_per_atom": 0, "magnetic_order": "none"}, "notes_on_the_results": {"notes": ["VASP then ran HSE06 on three of the defect's structures and on the perfect cell, with the atoms held. Those are the states that were stable in r²SCAN or might become so, and the hybrid hasn't tested any other charge. The valence-band top is the perfect cell's highest level, moved by r²SCAN's step from its k-point to the true top, and the gap of 3.5 eV is HSE06's by our DFT code. These values leave out spin–orbit coupling, which narrows the ground state's gap by 0.04 eV.", "As the Fermi level rises through the gap, the defect's charge seems to go from +1 to −1. (+1/−1) isn't settled: at a charge of 0, the study in r²SCAN, with self-interaction taken out, traps its hole, and the hybrid binds it less than that study does, and by under 0.6 eV if at all, on a structure from that study. Whatever that state's energy, the charges +1 and −1 cross 0.26 eV above the valence-band top and 3.28 eV below the conduction-band bottom, so the acceptor level is at least that deep. The charge of +1 may not be stable at all, since the state at a charge of 0 may lie lower.", "Counting from the valence-band top, the study from r²SCAN's energies, in the same gap, has (0/−1) at 0.65 eV. That study's energy at a charge of 0 isn't plain r²SCAN's, whose self-interaction tends to spread a carrier. The trapped hole's energy is taken from its orbital, as calculated in the same structure without that carrier.", "At a charge of −1, its 6 nearest O (at first 2.16 to 2.20 Å away) move by 0.1 to 0.3 Å outwards. At a charge of +1, one O atom nearby moves 1.7 Å, and then has 1 O at 1.44 Å.", "With self-interaction taken out, the study in r²SCAN traps a hole 0.65 eV from the valence-band top, at a charge of 0. Methods can differ by half an eV or more on such a carrier, even on one structure.", "These further numbers aren't settled. A state at a charge of 0 isn't counted, since a carrier is bound less than in r²SCAN with its self-interaction taken out. If it is counted, then by HSE06's own states, at +1, 0 and −1, the metastable (0/−1) lies 0.24 eV above the valence-band top. The energy of so spread a hole depends on the cell. At its one k-point, the perfect crystal's highest filled level lies 0.12 eV below the valence-band top, and the hole gains up to 0.11 eV by exchange with itself.", "No starting structure put a second hole into the first one's distortion, so a state with two may lie lower than any here, which would deepen its level or add one.", "The study in r²SCAN has these doubts, which the hybrid hasn't tested. With the Fermi level at the valence-band top, Pt on Li's site and a distant vacancy of Pt together cost 2.7 eV less, so there this vacancy may turn into such a pair."]}, "run_times": {"this_property": ["Our DFT code, r²SCAN single point (27 atoms, 36 k-points): 47 s on 4 vCPUs (Intel Xeon).", "Our DFT code, HSE06 single point with band energies (27 atoms, 36 k-points, bands at 4 k-points): 3.2 min on 16 vCPUs (AMD EPYC).", "Our DFT code, r²SCAN single point with band energies (27 atoms, 48 k-points, bands at 4 k-points): 47 s on 4 vCPUs (Intel Xeon).", "Our DFT code, r²SCAN DFPT Γ-point phonons, permittivity and Born charges with their ground state (27 atoms, 36 k-points, further k-points of its own for the field's response): 3.4 min on 16 vCPUs (Intel Xeon).", "pydefect, finite-size charge corrections, 16 runs: 2 to 3 s each on 4 vCPUs (Intel Xeon), summing to 34 s.", "Its runs, timed or not, include those on the perfect crystal, and the semilocal search for the defect's structures."]}}